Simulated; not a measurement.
{"formula": "NaCl", "space_group": "Pm-3m", "property": "refractive index and optical absorption", "method": {"name": "r²SCAN by independent particles, moved to HSE06's gap, without excitons, local fields, phonons or spin–orbit coupling", "program": "dft", "known_error": "In our tests on 54 crystals with direct gaps over 1.2 eV, it missed the refractive index measured below the gap by 3% on average, while Abbe numbers were about a quarter too high, and absorption near the edge was often only half the measured."}, "notes": ["The onsets rest on HSE06's gap, which is too narrow in such halides, and leave out excitons, which lower a real edge and so take back part of that error. In our tests on five, that gap lay from 1.5 eV under the measured edge of absorption to 0.3 above it.", "The remaining notes are on the crystal's structure and ground state.", "A real form can lie above another if it is made at high pressure or temperature. DFT can also misrank two forms, as r²SCAN puts rutile above anatase, and hcp Co above bcc.", "The gap of a halide in r²SCAN is typically 25 to 35% too narrow, by our tests."], "structure": {"cell": {"a": 3.461}, "sites": [["Na", "1a", 0, 0, 0], ["Cl", "1b", 0.5, 0.5, 0.5]], "relaxed_in": "r²SCAN", "starting_structure": "a calculated one from the Materials Project"}, "values": {"refractive_index_at_long_wavelengths": 1.64, "electronic_permittivity": 2.71, "refractive_index_at_589_nm": 1.67, "abbe_number": 45, "onset_of_direct_absorption_at_1_per_μm_eV": 5.99, "onset_above_band_gap_eV": 0.57, "onset_of_direct_absorption_at_10_per_μm_eV": 6.53, "direct_absorption_at_589_nm_per_μm": 0, "efficiency_of_an_ideal_solar_cell_0.5_μm_thick_by_direct_absorption_percent": 0.0}, "measured": ["Measured on NaCl (Fm-3m): electronic permittivity 2.25 (table mostly at 300 K).", "Measured on NaCl (Fm-3m): electronic permittivity 2.35.", "Measured on NaCl (Fm-3m): electronic permittivity 2.34.", "Measured on NaCl (halite): refractive index 1.544 (visible).", "Measured on NaCl (phase not stated): refractive index 1.544 (single crystal, typical value).", "Measured on NaCl (phase not stated): refractive index 1.544 (at 530 nm, 298 K, wavelength approximate)."], "ground_state": {"method": "r²SCAN", "program": "dft", "energy_above_hull_meV_per_atom": 160, "magnetic_order": "none"}, "notes_on_the_results": {"notes": ["Every transition is moved up by 0.54 eV, which makes the least direct gap 5.99 eV, as in HSE06. The band gap in HSE06 is 5.43 eV, and without phonons nothing is absorbed between the two.", "The transition across r²SCAN's least direct gap, at Γ, is allowed: its Kane energy 2|p|²/m is 9.39 eV, as a mean over polarisations. That is summed over the 3 transitions within about 0.03 eV of the lowest.", "Up to 13 eV, the mean ε₂, smoothed by 0.1 eV, has peaks of 2.0 at 8.6 eV, 6.8 at 9.9 eV and 6.2 at 10.9 eV.", "The remaining notes are on the crystal's structure and ground state.", "The crystal lies 160 meV per atom above another structure of this formula, a measured one (COD 4300180) in space group Fm-3m."]}, "run_times": {"this_property": ["HSE06 single point (2 atoms, 128 k-points): 4 s on 16 vCPUs (Intel Xeon).", "r²SCAN single point with independent-particle optics (2 atoms, 500 k-points, 17 bands, k·p interpolation between the k-points): 16 s on 4 vCPUs (Intel Xeon).", "r²SCAN single point with independent-particle optics (2 atoms, 500 k-points, 1 k-point for the optics, 6 empty bands): 5 s on 4 vCPUs (Intel Xeon).", "Together these used 2.5 vCPU-minutes."]}}